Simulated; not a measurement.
{"formula": "LaZn3Ge2", "space_group": "C2/m", "property": "plasma frequency and Fermi velocity", "method": {"name": "r²SCAN", "program": "The DFT code and BoltzTraP2 26.3.1", "known_error": "In our tests on 28 metals, its plasma frequencies missed the measured ones by 13% in the median and were mostly too high, most of all in the magnets Fe and FeSn, at 1.7 and 2.6 times the measured."}, "notes": ["BoltzTraP2 interpolated the bands from 2017 irreducible k-points. The sums over the Fermi surface are at 300 K, without spin–orbit coupling. The plasma frequency is Drude's, unscreened. All electrons are taken to have one mean free path λ, which isn't calculated. Correlations that make electrons heavier are left out."], "values": {"plasma_frequency_eV": 3.9, "rms_fermi_velocity_1e5_m_per_s": 5.68, "resistivity_times_mean_free_path_1e-16_ohm_m2": 19.6, "lowest_plasma_frequency_eV": 3.48, "highest_plasma_frequency_eV": 4.32, "resistivity_times_mean_free_path_along_best_axis_1e-16_ohm_m2": 16.5, "resistivity_times_mean_free_path_along_worst_axis_1e-16_ohm_m2": 24.8}, "structure": {"cell": {"a": 16.181, "b": 4.139, "c": 7.701, "beta": 116.66}, "sites": [["La", "4i", 0.1445, 0, 0.0527], ["Zn", "4i", 0.0444, 0, 0.3949], ["Zn", "4i", 0.3124, 0, 0.5457], ["Zn", "4i", 0.4048, 0, 0.3285], ["Ge", "4i", 0.2032, 0, 0.702], ["Ge", "4i", 0.4814, 0, 0.8181]], "relaxed_in": "r²SCAN", "starting_structure": "a calculated one from the Alexandria database"}, "ground_state": {"method": "r²SCAN", "program": "dft", "energy_above_hull_meV_per_atom": 114, "magnetic_order": "none"}, "notes_on_the_results": {"notes": ["The plasma frequency is 4.32 eV at 3° from c, 3.84 along b and 3.48 at 3° from the normal to the bc plane, with a root mean square of 3.90. On their own k-mesh, these sums have 0.35 states per eV and atom at the Fermi level.", "The resistivity times λ is 16.5 × 10⁻¹⁶ Ω m² along c, 19.3 along b and 24.8 normal to the bc plane, with a harmonic mean of 19.6."]}, "run_times": {"this_property": ["r²SCAN single point with band energies, 7 runs (12 atoms, 200 k-points): from 20 s (bands at 282 k-points) to 70 s (bands at 2,017 k-points) on 16 vCPUs (Intel Xeon), summing to 4.5 min.", "BoltzTraP2, band interpolation and Boltzmann transport, 4 runs (12 atoms, 6 bands): from 4 s (112 irreducible k-points) to 18 s (2,017 irreducible k-points) on 4 vCPUs (AMD EPYC), summing to 34 s.", "Together these used 74 vCPU-minutes."]}}